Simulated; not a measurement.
{"formula": "Sr4Hf3TiO12", "space_group": "P-1", "property": "Seebeck coefficient against doping and temperature", "of": {"carriers": "holes"}, "method": {"name": "Boltzmann equation at a constant relaxation time, on HSE06's bands with spin–orbit coupling, as our own script fitted them to its levels and r²SCAN's", "program": "The DFT code and BoltzTraP2 26.3.1", "known_error": "In our only tests with gaps over 1 eV in r²SCAN, on three oxides and TiCoSb, whose gaps reach 2.2 eV, it fell short of all 14 measured coefficients, typically by a third. Our checks add no k-points between the lines that a note describes, so a value can occasionally be off by several times what they show, above all where many bands cross near an edge, as in a supercell."}, "notes": ["Each mass is that of one parabolic band with as many holes and the same conductivity or Seebeck coefficient.", "The values without an axis are for grains of all orientations side by side. In so low a symmetry the axes are the conductivity's principal ones, which are found anew at each doping and temperature.", "While one sign of carrier conducts, the coefficient depends on how the relaxation time changes with energy, and not on its length. The second set of values has scattering in proportion to the density of states, which in doped crystals missed measurements by more, nearly always falling short, and sometimes had the wrong sign.", "Doping only moves the Fermi level in the static crystal's bands, which is crude at 10²¹ per cm³. Phonon drag and polarons are left out, and whether the crystal can be so doped or so heated isn't calculated.", "The remaining notes are on the crystal's structure and ground state.", "In a wide-gap oxide of Ti, V, Nb, Ta, Mo or W, the gap in r²SCAN is typically 0 to 15% below the measured edge of absorption, by our tests."], "caution": "Some of these results are doubtful; see the notes after them.", "values": {"net_doping_per_cm3": [1e+18, 1e+19, 1e+20, 1e+21], "seebeck_coefficient_microvolt_per_K": {"300 K": [730, 532, 337, 163], "600 K": [824, 626, 428, 235], "900 K": [870, 671, 473, 277]}, "seebeck_coefficient_with_scattering_by_density_of_states_microvolt_per_K": {"300 K": [649, 451, 257, 101], "600 K": [760, 562, 365, 181], "900 K": [822, 623, 425, 234]}, "seebeck_coefficient_by_axis_microvolt_per_K": {"best conducting": {"300 K": [712, 514, 318, 143], "600 K": [805, 606, 409, 217], "900 K": [860, 662, 464, 271]}, "second": {"300 K": [709, 511, 317, 153], "600 K": [821, 623, 425, 238], "900 K": [870, 672, 474, 276]}, "third": {"300 K": [820, 622, 420, 206], "600 K": [854, 656, 457, 254], "900 K": [880, 682, 483, 284]}}, "conductivity_over_relaxation_time_1e18_per_ohm_m_s": {"300 K": [0.01, 0.1, 0.99, 9.1], "600 K": [0.0082, 0.082, 0.81, 7.8], "900 K": [0.0069, 0.069, 0.69, 6.7]}, "conductivity_over_relaxation_time_by_axis_1e18_per_ohm_m_s": {"best conducting": {"300 K": [0.013, 0.13, 1.3, 11], "600 K": [0.0094, 0.094, 0.93, 8.6], "900 K": [0.0074, 0.074, 0.74, 7.0]}, "second": {"300 K": [0.011, 0.11, 1.1, 9.0], "600 K": [0.0082, 0.082, 0.82, 7.7], "900 K": [0.007, 0.07, 0.7, 6.7]}, "third": {"300 K": [0.0053, 0.054, 0.56, 7.1], "600 K": [0.0069, 0.069, 0.69, 7.1], "900 K": [0.0064, 0.064, 0.64, 6.4]}}, "fermi_level_below_the_valence_band_top_eV": {"300 K": [-0.15, -0.09, -0.03, 0.04], "600 K": [-0.37, -0.25, -0.13, 0.0], "900 K": [-0.61, -0.43, -0.25, -0.06]}, "conductivity_mass_in_electron_masses": {"300 K": [2.8, 2.8, 2.9, 3.1], "600 K": [3.5, 3.5, 3.5, 3.6], "900 K": [4.1, 4.1, 4.1, 4.2]}, "seebeck_mass_in_electron_masses": {"300 K": [6.2, 6.3, 6.3, 6.9], "600 K": [6.5, 6.5, 6.5, 6.5], "900 K": [6.1, 6.1, 6.1, 6.1]}, "highest_power_factor_over_relaxation_time_1e10_W_per_m_K2_s": {"300 K": 24, "600 K": 43, "900 K": 52}, "doping_at_that_power_factor_per_cm3": {"300 K": 1e+21, "600 K": 1e+21, "900 K": 1e+21}, "seebeck_coefficient_at_that_power_factor_microvolt_per_K": {"300 K": 163, "600 K": 235, "900 K": 277}, "gap_of_these_bands_eV": 4.33}, "structure": {"cell": {"a": 5.714, "b": 5.716, "c": 8.1, "alpha": 90.03, "beta": 90.09, "gamma": 89.94}, "sites": [["Sr", "2i", 0.0183, 0.5019, 0.7429], ["Sr", "2i", 0.4837, 1.0018, 0.2575], ["Hf", "1a", 0, 0, 0], ["Hf", "1b", 0, 0, 0.5], ["Hf", "1e", 0.5, 0.5, 0], ["Ti", "1h", 0.5, 0.5, 0.5], ["O", "2i", 0.0123, 0.9411, 0.251], ["O", "2i", 0.2053, 0.2952, 0.0282], ["O", "2i", 0.2434, 0.2693, 0.4732], ["O", "2i", 0.2693, 0.7561, 0.529], ["O", "2i", 0.2952, 0.7946, 0.9691], ["O", "2i", 0.5064, 0.5541, 0.2579]], "relaxed_in": "r²SCAN", "starting_structure": "a calculated one from the Materials Project"}, "ground_state": {"method": "r²SCAN", "program": "dft", "energy_above_hull_meV_per_atom": 12, "magnetic_order": "none"}, "notes_on_the_results": {"notes": ["The bands are r²SCAN's, corrected by a fit to HSE06's own levels at 40 k-points. Near the edges the fit misses a point that is left out of it by about 3 meV, on average.", "The bands have a gap of 4.33 eV, against a gap of 3.18 eV in r²SCAN with spin–orbit coupling.", "Within 0.3 eV of their top, the valence bands have maxima at the zone-boundary point k = (0, 0, 0.5) (one valley), at the zone-boundary point k = (0.5, 0.5, 0) (one valley, 0.03 eV lower), at Γ (one valley, 0.03 eV lower), at the zone-boundary point k = (0.5, 0.5, 0) (one valley, 0.05 eV lower) and further off at other points. Here k is in the reciprocal axes of the conventional cell. Valleys with a barrier of under 15 meV between them count as one. Where two bands cross, the interpolation can make the crossing look like a valley.", "The sums count the calculated bands' states within 1.2 eV of the band edges, with BoltzTraP2's limit on the Fermi function's argument (fd._FD_XMAX) set to 60. For the second set, our script finds the mean squared velocity at each energy in bins of 0.005 meV, on up to eight randomly shifted k-meshes.", "BoltzTraP2 interpolated the bands from 1,178 k-points that symmetry leaves distinct, and misses further points near the edges by about 1 meV. The crystal's lattice planes lie up to 8.1 Å apart, so each k-point near a band edge was put on a line of 12 across the zone, at right angles to those planes. As a check, the sums were repeated with lines of half as many, and with a Fourier series that is smoother from one line to the next, each time with other random shifts. That changes the given tables of Seebeck coefficients and conductivities by 1% or less, with a coefficient's size taken as at least 86 μV/K and at most 500.", "The highest power factor is sought among the dopings of 10¹⁷ to 10²¹ per cm³ that give the coefficient the carriers' own sign, and leave the Fermi level within 0.5 eV of the gap. At 300, 600 and 900 K it is still rising at one of those limits."]}, "run_times": {"this_property": ["r²SCAN+SOC single point with band energies, 11 runs (20 atoms, 36 k-points): from 18 s (bands at 10 k-points) to 2.2 min (bands at 72 k-points) on 16 vCPUs, summing to 13 min.", "Gaussian-process model of a hybrid's correction to the bands, 3 runs: 4 to 6 s each on 4 vCPUs (AMD EPYC), summing to 15 s.", "HSE06+SOC single point with band energies, 4 runs (20 atoms, 18 k-points, light settings): from 1.9 min (bands at 6 k-points) to 2.1 min (bands at 9 k-points) on 32 vCPUs (Intel Xeon), summing to 8.0 min.", "r²SCAN+SOC single point with band energies, 8 runs (20 atoms, 36 k-points): from 59 s to 2.1 min (both of those: bands at 80 k-points) on 16 vCPUs (Intel Xeon), summing to 13 min.", "BoltzTraP2, band interpolation and Boltzmann transport, 3 runs (20 atoms, 17 bands): from 29 s to 35 s (both of those: 1,178 irreducible k-points) on 4 vCPUs (AMD EPYC), summing to 98 s.", "BoltzTraP2, band interpolation and search for valleys (20 atoms, 17 bands, 546 irreducible k-points): 7 s on 4 vCPUs (AMD EPYC).", "Together these used 11 vCPU-hours."]}}